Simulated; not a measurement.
{"formula": "La3IrAl3Si2", "space_group": "P-62m", "property": "Bader charges", "method": {"name": "r²SCAN, with Bader's analysis of the density", "program": "our DFT code", "known_error": "In our tests on over 100 crystals, our DFT code's and VASP's mean charges of an element differed by 0.01 e in the median, and by about 0.3 e at most, in perchlorates, where our DFT code's match a calculation with all the electrons."}, "notes": ["A Bader charge is not an oxidation state: in a salt it's usually smaller, and in an alloy it also counts how the atoms share the space.", "Our own script averages the atoms' charges, and gives any maximum of the density on a bond between two like atoms of a non-metal or metalloid to those atoms.", "Electrons between the atoms, as in an electride, count as an atom's unless the density has a maximum there.", "The values leave out spin–orbit coupling."], "structure": {"cell": {"a": 7.255, "c": 4.374}, "sites": [["La", "3f", 0.4135, 0, 0], ["Ir", "1a", 0, 0, 0], ["Al", "3g", 0.7805, 0, 0.5], ["Si", "2d", "1/3", "2/3", 0.5]], "relaxed_in": "r²SCAN", "starting_structure": "a calculated one from the Alexandria database"}, "values": {"mean_charges_e": {"La": 1.37, "Ir": -3.67, "Al": 1.05, "Si": -1.8}, "mean_basin_volumes_Å3": {"La": 22.0, "Ir": 36.1, "Al": 13.1, "Si": 28.9}}, "ground_state": {"method": "r²SCAN", "program": "our DFT code", "energy_above_hull_meV_per_atom": 46, "magnetic_order": "none"}, "run_times": {"this_property": ["Our DFT code, r²SCAN single point with Bader charges (9 atoms, 539 k-points): 29 s on 4 vCPUs (AMD EPYC)."]}}